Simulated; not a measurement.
{"formula": "C4H9NO", "space_group": "P2_1/c", "property": "electric field gradients and quadrupole couplings", "method": {"name": "r²SCAN+rVV10", "program": "dft", "known_error": "In our tests on 74 crystals, 83 quadrupole couplings of various elements lay typically 10% from the measured ones, and within 25% four times in five, though small ones can be far off."}, "notes": ["The gradients are for atoms at rest. Vzz is the tensor's principal value of largest size. A coupling is the size of eQVzz/h, for the isotope's tabulated quadrupole moment Q (Stone, IAEA, INDC(NDS)-0833, 2021). A site's number counts its element's sites in the structure's order.", "Our tests had no ²H, and no ¹⁴N in a molecule. Where water or a CH₃, NH₃ or NH₄ group turns, a measured coupling is an average, and can be far smaller.", "The remaining notes are on the crystal's structure and ground state.", "In a crystal of molecules, the gap in r²SCAN+rVV10 was typically 35 to 45% narrower than by G₀W₀ in our tests."], "caution": "Some of these results are doubtful; see the notes after them.", "values": {"sites": {"C1": {"Vzz_1e21_V_per_m2": 0.43, "asymmetry": 0.22}, "C2": {"Vzz_1e21_V_per_m2": 0.83, "asymmetry": 0.93}, "C3": {"Vzz_1e21_V_per_m2": 0.59, "asymmetry": 0.69}, "C4": {"Vzz_1e21_V_per_m2": 4.07, "asymmetry": 0.41}, "H1": {"Vzz_1e21_V_per_m2": 2.77, "asymmetry": 0.02, "isotope": "2H", "quadrupole_coupling_size_MHz": 0.191, "highest_NQR_line_MHz": 0.145}, "H2": {"Vzz_1e21_V_per_m2": 2.83, "asymmetry": 0.01, "isotope": "2H", "quadrupole_coupling_size_MHz": 0.195, "highest_NQR_line_MHz": 0.147}, "H3": {"Vzz_1e21_V_per_m2": 2.8, "asymmetry": 0.02, "isotope": "2H", "quadrupole_coupling_size_MHz": 0.193, "highest_NQR_line_MHz": 0.146}, "H4": {"Vzz_1e21_V_per_m2": 2.7, "asymmetry": 0.02, "isotope": "2H", "quadrupole_coupling_size_MHz": 0.187, "highest_NQR_line_MHz": 0.141}, "H5": {"Vzz_1e21_V_per_m2": 2.77, "asymmetry": 0.02, "isotope": "2H", "quadrupole_coupling_size_MHz": 0.191, "highest_NQR_line_MHz": 0.144}, "H6": {"Vzz_1e21_V_per_m2": 2.69, "asymmetry": 0.04, "isotope": "2H", "quadrupole_coupling_size_MHz": 0.186, "highest_NQR_line_MHz": 0.141}, "H7": {"Vzz_1e21_V_per_m2": 2.74, "asymmetry": 0.03, "isotope": "2H", "quadrupole_coupling_size_MHz": 0.189, "highest_NQR_line_MHz": 0.143}, "H8": {"Vzz_1e21_V_per_m2": 3.12, "asymmetry": 0.17, "isotope": "2H", "quadrupole_coupling_size_MHz": 0.216, "highest_NQR_line_MHz": 0.171}, "H9": {"Vzz_1e21_V_per_m2": 3.04, "asymmetry": 0.17, "isotope": "2H", "quadrupole_coupling_size_MHz": 0.21, "highest_NQR_line_MHz": 0.167}, "O": {"Vzz_1e21_V_per_m2": -13.5, "asymmetry": 0.54, "isotope": "17O", "quadrupole_coupling_size_MHz": 8.38, "highest_NQR_line_MHz": 2.39}, "N": {"Vzz_1e21_V_per_m2": -5.65, "asymmetry": 0.35, "Vzz_axis": "at 88° to the line to its nearest atom, an H", "isotope": "14N", "quadrupole_coupling_size_MHz": 2.79, "highest_NQR_line_MHz": 2.34}}}, "structure": {"cell": {"a": 9.258, "b": 5.886, "c": 9.644, "beta": 115.22}, "sites": [["C", "4e", 0.0937, 0.1886, 0.3952], ["C", "4e", 0.2199, 0.1415, 0.9011], ["C", "4e", 0.2227, 0.5677, 0.4953], ["C", "4e", 0.3415, 0.7454, 0.498], ["H", "4e", -0.0263, 0.2383, 0.8424], ["H", "4e", 0.0948, 0.0387, 0.3292], ["H", "4e", 0.1153, 0.1318, 0.5104], ["H", "4e", 0.1049, 0.6497, 0.4454], ["H", "4e", 0.1983, 0.0882, 0.7852], ["H", "4e", 0.2452, 0.5207, 0.6126], ["H", "4e", 0.3375, 0.2218, 0.9504], ["H", "4e", 0.3917, 0.6641, 0.2191], ["H", "4e", 0.4921, 0.5103, 0.1284], ["O", "4e", 0.3662, 0.7176, 0.8826], ["N", "4e", 0.4156, 0.6364, 0.1268]], "relaxed_in": "r²SCAN+rVV10", "starting_structure": "a measured one from the Crystallography Open Database"}, "ground_state": {"method": "r²SCAN+rVV10", "program": "dft", "energy_above_hull_meV_per_atom": 53, "magnetic_order": "none"}, "notes_on_the_results": {"notes": ["By Löwdin's projections, N's p orbital along the axis of Vzz holds 1.62 electrons, and the two across it 1.30 each on average. These counts move charge from anions to cations, so they compare only between sites with like neighbours, and to about 0.03 electron. In our tests such counts followed large changes of a gradient, but not always those of about 10%.", "Where the asymmetry is near 1, Vzz's sign and axis say little.", "The remaining notes are on the crystal's structure and ground state.", "Its volume ends 9% smaller than in the measured structure from which it began. The calculation leaves out thermal and zero-point expansion."]}, "run_times": {"this_property": ["r²SCAN+rVV10 single point with electric field gradients (60 atoms, 96 k-points): 12 s on 16 vCPUs (AMD EPYC).", "r²SCAN+rVV10 single point (60 atoms, 96 k-points): 23 s on 16 vCPUs (AMD EPYC).", "Together these used 9.3 vCPU-minutes."]}}